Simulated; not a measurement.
{"formula": "MgTiNi2Sb2", "space_group": "I-42d", "property": "Mössbauer parameters", "of": {"nucleus": "121Sb"}, "method": {"name": "r²SCAN", "program": "dft", "known_error": "In our tests its isomer shifts missed 16 measured ones by 0.5 mm/s on average, and its quadrupole couplings missed 83 measured ones of various elements, three of them Sb's, by 10% in the median."}, "notes": ["The parameters are for atoms at rest. Velocities are for the γ ray of 37.13 keV. The coupling is eQVzz, for the ground level's tabulated quadrupole moment Q of −543 mb (Stone, IAEA, INDC(NDS)-0833, 2021).", "The isomer shift is against InSb, from the density at the nucleus by a straight line that is fitted to the measured shifts of 16 sites. In our tests that line put InSb itself at +0.47 mm/s, and not at zero. How well it ranks similar crystals hasn't been tested.", "Spin–orbit coupling is left out, which can move the gradients at and beside Sb. In our tests it moved some heavy elements' by next to nothing, and Bi's in Bi₂Se₃ by over half."], "caution": "The crystal's structure or ground state is in some doubt; see the notes after the results.", "structure": {"cell": {"a": 5.952, "c": 11.931}, "sites": [["Mg", "4a", 0, 0, 0], ["Ti", "4b", 0, 0, 0.5], ["Ni", "8d", 0.2689, 0.25, 0.125], ["Sb", "8c", 0, 0, 0.2468]], "relaxed_in": "r²SCAN", "starting_structure": "a calculated one from the Open Quantum Materials Database"}, "values": {"sites": {"Sb": {"isomer_shift_mm_per_s": 2.51, "quadrupole_coupling_mm_per_s": 1.55, "Vzz_1e21_V_per_m2": -3.54, "asymmetry": 0.65, "Vzz_axis": "at right angles to c"}}}, "ground_state": {"method": "r²SCAN", "program": "dft", "energy_above_hull_meV_per_atom": 0, "magnetic_order": "none"}, "notes_on_the_results": {"notes": ["By Löwdin's projections, Sb's valence shell holds 1.64 s and 4.13 p electrons, of which the p orbital along the axis of Vzz holds 1.36 electrons, and the two across it 1.38 each on average. These counts move charge from anions to cations, so they compare only between sites with like neighbours, and to about 0.03 electron. In our tests an imbalance of under 0.2 electron followed the gradient poorly. In a few test crystals an s electron was worth about −19 mm/s of shift, and a p electron +1.", "The remaining notes are on the crystal's structure and ground state.", "Without spin–orbit coupling, a narrow gap in r²SCAN of a compound of Sb, Te, Hg or Tl can be too wide as well as too narrow."]}, "run_times": {"this_property": ["r²SCAN single point with electric field gradients (12 atoms, 200 k-points): 20 s on 4 vCPUs (AMD EPYC).", "r²SCAN single point (12 atoms, 200 k-points): 30 s on 4 vCPUs (AMD EPYC).", "Together these used 3.3 vCPU-minutes."]}}